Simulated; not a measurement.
{"material": "amorphous Al₇₃Zr₁₀Si₉Li₈ oxide", "nominal_atomic_percent": {"Al": 29.03, "Li": 3.18, "O": 60.24, "Si": 3.58, "Zr": 3.98}, "how_its_cells_were_made": "The learned potential PET-MAD-S 1.6 cooled 6 melts of about 101 atoms (starting temperature 3400 to 4000 K) at 92 to 110 K/ps, with its pressure corrected to DFT's, to 45% of their starting temperature, and then to 300 K in a few ps. VASP, in r²SCAN+rVV10 without spin, then relaxed each glass's atoms and volume at 0 K. Springs kept the hot anions from pairing. So fast a quench leaves more disorder than a real glass has, and the composition may really crystallise or unmix.", "cells": 6, "density": {"method": "The volume that VASP's r²SCAN+rVV10 gave after the learned potential's quench.", "known_error": "It was 4% from the measured density (root mean square) in 45 oxide glasses and dense films.", "g_per_cm3": 3.3}, "thermal_conductivity": {"method": "Calculated by the harmonic theory of Allen and Feldman, in r²SCAN+rVV10 without spin, by our plane-wave PAW DFT code. That relaxed each cell's atoms again at its volume, to 0.003 eV/Å, and found its force constants by perturbation theory, at 500 eV and Γ. They were interpolated to 4×4×4 wavevectors, with the long-ranged forces of the Born charges. A mode's diffusivity sums its couplings to the others by the heat flux, and we gave that sum's delta function a Gaussian's standard deviation of 1.4 to 1.5 meV, which is four spacings of the lower half of the modes. The modes have Bose–Einstein statistics, and the structure is frozen at every temperature. Anharmonicity, the long free paths of sound waves, any electrons' heat and a film's interfaces are left out.", "known_error": "It usually reads low, and it failed its check on films. For about 55 bulk oxide glasses at room temperature, it gave a median 0.8 of the measured value, and 0.65 to 1.1 for eight in ten. About a quarter of those were measured as diffusivities, which we multiplied by our own heat capacities. For 19 oxide and nitride films the median was 0.8 too, but that range was 0.5 to 1.6, and it predicted the changes between one laboratory's films no better than assuming none. In–Zn and In–Ga–Zn oxides read 0.45 to 0.75, and no oxide of Hf or Zr could be checked. Other temperatures are nearly unchecked, and the cold values can be much lower still, as Si₃N₄'s was at 100 K.", "numerical_tests": "In tests on three to fourteen oxide cells each, other k-points, a higher cutoff or HSE06 moved the value at 300 K by under 2%. Twice the atoms moved Al₂O₃'s by 2%, and SiO₂'s by −1 ± 8%. VASP's force constants, with our own sum, agreed within 3% in two cells.", "cautions": ["Some of these results are doubtful; see the notes after them."], "at_300_k_w_per_m_k": 1.28, "its_standard_error_over_the_cells": 0.02, "by_cell_at_300_k_w_per_m_k": {"1": 1.31, "2": 1.36, "3": 1.28, "4": 1.29, "5": 1.23, "6": 1.23}, "thermal_diffusivity_at_300_k_mm2_per_s": 0.532, "by_temperature_w_per_m_k": {"100 K": 0.514, "150 K": 0.794, "200 K": 1.01, "250 K": 1.17, "300 K": 1.28, "400 K": 1.43, "500 K": 1.52, "600 K": 1.57}, "notes_on_the_results": {"cautions": ["In cell 2, halving or doubling the Gaussian changes the value at 100 K by 11%."]}}, "minimum_thermal_conductivity": {"method": "Cahill and Pohl's formula, for comparison, with the speeds of sound from Voigt's averages of VASP's r²SCAN+rVV10 elastic constants. For those a learned potential proposed how the ions follow a strain.", "known_error": "For about 75 oxides and nitrides, the value at 300 K was a median 1.0 times the measured one, and 0.7 to 1.6 for eight in ten. Such cells' Young's moduli average about a fifth under the measured ones, so the speeds are probably a tenth low.", "longitudinal_and_transverse_speeds_km_per_s": [7.4, 4.06], "at_300_k_w_per_m_k": 1.3, "at_high_temperature_w_per_m_k": 1.7}, "thermodynamics": {"method": "Our harmonic sums over the same r²SCAN+rVV10 modes of our DFT code, at constant volume.", "known_error": "They weren't checked against measurements. They leave out anharmonicity, expansion, the glass transition and the configurational entropy.", "heat_capacity_j_per_g_k": {"100 K": 0.222, "150 K": 0.383, "200 K": 0.524, "250 K": 0.639, "300 K": 0.729, "400 K": 0.855, "500 K": 0.932, "600 K": 0.981}, "vibrational_entropy_at_300_k_j_per_k_and_mole_of_atoms": 13.9, "zero_point_energy_mev_per_atom": 89.3}, "vibrations": {"method": "Our sums over the same harmonic r²SCAN+rVV10 modes and Allen–Feldman diffusivities of our DFT code, with the cells pooled. A participation ratio is 1 where all atoms share a mode's energy equally.", "known_error": "They weren't checked against measurements. In four cells of various glasses, VASP's wavenumbers agreed within about 5 cm⁻¹ (root mean square). So small a cell describes the lowest band poorly, and overstates a localised mode's participation ratio.", "columns": ["per cent of the modes", "their mean diffusivity in mm²/s", "per cent of the conductivity at 300 K", "their mean participation ratio at Γ", "per cent of the infrared intensity at Γ, by the Born charges of every cell"], "by_wavenumber_per_cm": {"0 to 100": [2.9, 1.182, 9.9, 0.33, 0.3], "100 to 200": [11.8, 0.686, 22.2, 0.41, 2.4], "200 to 300": [14.8, 0.596, 22.5, 0.48, 5.0], "300 to 400": [14.5, 0.531, 17.6, 0.48, 9.9], "400 to 500": [12.4, 0.465, 11.5, 0.46, 12.0], "500 to 600": [11.5, 0.379, 7.3, 0.4, 15.8], "600 to 700": [10.2, 0.315, 4.4, 0.36, 16.2], "700 to 800": [8.1, 0.268, 2.4, 0.27, 16.0], "800 to 900": [6.9, 0.236, 1.4, 0.18, 11.5], "900 to 1000": [4.8, 0.199, 0.6, 0.11, 6.7], "1000 to 1100": [1.9, 0.148, 0.1, 0.05, 3.4], "1100 to 1200": [0.2, 0.075, 0.0, 0.03, 0.5], "1200 to 1300": [0.1, 0.03, 0.0, 0.02, 0.2]}}, "dielectric_response": {"method": "Perturbation theory in r²SCAN+rVV10 by our DFT code, on a shifted 2×2×2 mesh, with the ions' part from the harmonic modes at Γ. One soft mode can dominate that part in a cell, so these are medians over every cell.", "known_error": "These weren't themselves checked against measurements. In 356 oxide cells both constants were a median 2% above those of a method in VASP, whose static constant erred by about 25% against measured oxides. That one was 1.6 to 1.8 times too high for five of nine films with much La or Zr, and only 0.4 to 0.6 of the four highest measured constants, those of Nb₂O₅, SrTa₂O₆, LaLuO₃ and a bismuth borate.", "electronic_dielectric_constant": 2.93, "static_dielectric_constant": 8.84, "mean_born_charges_e": {"Al": 2.78, "Li": 1.08, "O": -1.89, "Si": 3.26, "Zr": 4.5}}, "run_times": ["r²SCAN+rVV10 relaxation, perturbation theory with a field and Allen–Feldman sums in our DFT code, 6 runs (98 to 102 atoms): 320 to 398 s each on 16 vCPUs (AMD EPYC)."]}